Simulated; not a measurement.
{"formula": "CaSc5Zn6", "space_group": "Immm", "property": "optical response and colour of a metal", "method": {"name": "r²SCAN", "program": "dft", "known_error": "In our tests on 21 metals, its reflectance near 633 nm missed the measured one by 4 percentage points in the median, but by 19 to 28 in copper, TiN and AuAl₂, and in an earlier test by 38 in VN."}, "notes": ["The spectrum is that of independent particles, without local fields or spin–orbit coupling. The free electrons' damping isn't calculated, but taken as 0.1 eV. The transitions between bands are smeared by 0.1 eV, and their lifetimes, which would smooth peaks and dips, are left out.", "A reflectance is a flat surface's at normal incidence, and the colour is that of its mirror reflection in daylight. They and ε are means over polarisations. The film is free-standing and has that mean ε, and the sunlight is AM1.5G. The sphere is far smaller than the wavelength, and a value for a range is a mean over photon energy.", "The lowest plasmon is taken as the first energy at which ε₁ rises through zero with an ε₂ under 2, or under 5 if that zero is sharp. The strongest peak of energy loss can lie far higher. Over 8 eV ε₁ often grazes zero, so the plasmon can be many eV wide, and another zero could have counted. Its energy hasn't been tested against measurement."], "values": {"unscreened_plasma_energy_of_free_electrons_eV": 3.69, "least_unscreened_plasma_energy_over_polarisations_eV": 2.75, "polarisation_of_plasmon_and_onset": "along a", "lowest_plasmon_eV": 13.06, "interband_onset_eV": null, "reflectance_percent": {"450 nm": 47, "550 nm": 47, "633 nm": 50, "650 nm": 50}, "permittivity_at_633_nm": {"ε1": 0.64, "ε2": 16}, "interband_ε2": {"0.5 eV": 40, "0.75 eV": 18, "1 eV": 12, "1.25 eV": 14, "1.5 eV": 15, "2 eV": 16, "3 eV": 11, "5 eV": 5.8}, "colour_CIELAB": {"L*": 75, "a*": 2, "b*": 1, "C*": 3}, "sunlight_absorbed_by_an_opaque_piece_percent": 47, "daylight_through_a_10_nm_film_percent": 31, "width_of_hyperbolic_range_eV": 0.0, "absorption_of_a_small_sphere_in_water_um2_per_um3": {"400 to 700 nm": 18, "700 to 1350 nm": 8.5}, "mean_interband_ε2_from_800_to_2500_nm": 17}, "structure": {"cell": {"a": 4.791, "b": 6.714, "c": 14.331}, "sites": [["Ca", "2a", 0, 0, 0], ["Sc", "2d", 0.5, 0, 0.5], ["Sc", "4i", 0, 0, 0.3294], ["Sc", "4j", 0.5, 0, 0.1604], ["Zn", "4h", 0, 0.2195, 0.5], ["Zn", "8l", 0, 0.2657, 0.1728]], "relaxed_in": "r²SCAN", "starting_structure": "a calculated one from the Alexandria database"}, "ground_state": {"method": "r²SCAN", "program": "dft", "energy_above_hull_meV_per_atom": 25, "magnetic_order": "none"}, "notes_on_the_results": {"notes": ["The free electrons' plasma energy is 3.69 eV (4.1 along a, 2.8 along b and 4.1 along c). The plasmon is given for light polarised along a, where the crystal conducts best. That polarisation's ε₁ first rises through zero at 1.14 eV, but with an ε₂ of 13 that is too damped to count as a plasmon. The lowest zero that is sharp, or has little loss, is the plasmon at 13.06 eV.", "Up to 8 eV, the mean ε₂ of the transitions between bands has local peaks of 17 at 1.8 eV and 7.4 at 6.3 eV. For light polarised along a, the ε₂ of the transitions between bands is already over 1 at 0.3 eV, the lowest energy that is looked at, so no onset is given. A clear window, in which it stays under 1 just above the plasmon, is looked for only where the plasmon lies under 5 eV.", "At 633 nm, depending on the polarisation, it reflects 51% along a, 50% along b and 49% along c, a contrast of 2 points.", "The absorption of a small sphere of it in water has no strong, clear peak between 0.5 and 5 eV, but rises to 85 μm² per μm³ by 5 eV. The sphere's plasmon needs ε₁ near −3.5 and a small ε₂.", "From 2.04 eV to 2.81 eV, ε₁ is negative for one polarisation and positive for another, and that is the widest of several such stretches. But to count as hyperbolic it has to be larger in size than ε₂ in both, and no such range is 0.05 eV wide. Within that stretch it comes nearest at 2.68 eV, where ε is −0.95 + 13i along a, 0.26 + 13i along b and 0.98 + 13i along c."]}, "run_times": {"this_property": ["r²SCAN single point with independent-particle optics (12 atoms, 243 k-points, 167 bands, k·p interpolation between the k-points): 2.2 min on 4 vCPUs (AMD EPYC)."]}}